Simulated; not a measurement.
{"fragment": "SiH2Cl", "formula": "SiH2Cl", "face": "tetragonal MoSi₂(112)", "about": "Part of a network of reactions for the thermal atomic layer deposition of MoSi2 on itself. The slab was cut from the crystal at rev-vdW-DF2's lattice (a = 3.215, c = 7.867 Å), and is 8.3 Å thick, with its lowest 57% of atoms held and Si outermost. In rev-vdW-DF2 it had the lowest surface energy of 19 endings of 9 low-index faces that aren't polar, each in its smallest cell, at chemical potentials midway between those of the film's equilibria with its two neighbouring solids. In rev-vdW-DF2's tests of this slab with Cl, CO and an adatom, a finer k-mesh than the energies' moved an energy of adsorption by up to 0.02 eV (1.8%), a wider cell (where the site was the same) by 0.03 eV (2.3%), and more held layers by 0.09 eV (7.4%), where the percentages are of those energies' mean size. Its outer atoms shift off their symmetric places, in patterns that lie within 0.02 eV a cell of one another. The film is taken to be this form of the crystal, though it may grow in another, or be amorphous.", "method": "Plane-wave PAW DFT. rev-vdW-DF2 made the structures and vibrations, from starts that learned potentials proposed, and r²SCAN+rVV10, optB88-vdW and RPBE are single points on those structures. optB88-vdW is close kin to rev-vdW-DF2, so their agreement shows little, and RPBE has no dispersion, so it binds large fragments too weakly. A star marks what is adsorbed. Each fragment is alone in its cell on a clean face, where a film that grows is crowded and rough. Energies are electronic, with no zero-point energy unless they say so. The slab is Mo24Si60, with its lowest 48 atoms held, in a cell of 1.24 nm² by 25 Å, with a dipole correction. Its k-mesh is 2×2 shifted for structures and 3×3 for energies, which are extrapolated from a Gaussian smearing of 0.2 eV. Each energy had a search for lower electronic states. rev-vdW-DF2's also tested for a magnet, and the other methods have spin only where it found one. Free molecules and solids were relaxed in rev-vdW-DF2 too, in cells and meshes of their own, and each method has one cutoff for them and the slab. Atoms count as bonded within 1.22 times the sum of their covalent radii plus 0.1 Å, and hollows of different stacking aren't told apart. Wavenumbers are with the slab held still, so by the reduced mass the stretch of a bond to one of its atoms is too low, by up to about half where that atom is much the lighter.", "search": "The learned potential PET-MAD relaxed 40 starts, which were made by docking it at random sites. It then tried 16 changes to the lowest. Another learned potential relaxed 96 more starts. DFT relaxed 5 of the proposed structures.", "known_errors": ["Against 9 binding energies of H, O and small molecules on Ru, Rh and Ir, derived from measurements, the mean absolute error was 0.33 eV (29% of the mean size) in rev-vdW-DF2, 0.49 (43%) in r²SCAN+rVV10, 0.33 (29%) in optB88-vdW and 0.29 (25%) in RPBE. In rev-vdW-DF2, all of them were too strong. RPBE's error is mostly that of NH₃ and two alkanes, which it binds too weakly or not at all. In rev-vdW-DF2, 7 differences between them of over 0.2 eV (0.61 on average) were 25% off, and 100% had the right sign. So rev-vdW-DF2 missed our pass mark (0.2 eV and 25%, with differences under 50% off and 85% right in sign). Trends between faces are barely tested. No measured case had a halogen, a precursor or a large ligand, or was on Mo or a compound.", "A random 75 early fragments were searched again, about three times as hard and from another seed. In rev-vdW-DF2 that found a state over 0.1 eV lower (3% of a mean formation energy) in 6 of them, by at most 0.8 eV. The larger ones among them had had about 50 to 65 starts on PET-MAD, where later ones have 112."], "first_starts_that_became_something_else_on_PET-MAD": {"SiH2* + Cl*": 9, "SiHCl* + H*": 2}, "formation_energy_eV": {"reaction": "SiH4(g) + HCl(g) → SiH2Cl* + 1.5 H2(g)", "rev-vdW-DF2": -1.66, "r²SCAN+rVV10": -1.76, "optB88-vdW": -1.73, "RPBE": -1.16, "range": "0.60 eV, 38% of their mean size (0.10 eV without RPBE)", "signs": "agree"}, "in_rev-vdW-DF2": {"bonded": "Si to 1 Si", "bonds_to_the_slab_Å": {"Si1–Si(s)": [2.35]}, "own_bonds_Å": {"Si1–H2": 1.49, "Si1–H3": 1.5, "Si1–Cl4": 2.09}, "bader_charge_e": -0.08, "bader_charges_e": {"Si1": 1.96, "H2": -0.64, "H3": -0.64, "Cl4": -0.76}, "work_function_eV": {"clean": 4.58, "with_it": 4.75}, "largest_move_of_a_slab_atom_Å": 0.12, "wavenumbers_cm-1": "20 34 57 107 286 442 491 646 753 895 2128 2147", "structure_Å": "Si1 0.00 0.00 2.45; H2 -0.97 -0.90 3.14; H3 1.37 -0.19 3.03; Cl4 -0.58 1.96 2.89; Si(s) 0.03 -0.22 0.11"}, "doubts": ["Some of these results are doubtful; see the notes after them."], "notes_on_the_results": {"doubts": ["In DFT 1 of its 5 starts didn't stay whole, and the lowest of those became SiHCl* + H*, so this minimum may be a high and short-lived one, whose energy is no guide to how strongly the face binds it."]}, "run_times": ["a search for a fragment's poses with the learned potential PET-MAD (88 atoms): 205 s on 16 vCPUs (AMD EPYC).", "relaxations with a learned potential, and not DFT (88 atoms): 14 s on one shared H100.", "rev-vdW-DF2 relaxation of a slab, 6 runs (84 to 88 atoms): 23 to 140 s each on 16 vCPUs (AMD EPYC).", "rev-vdW-DF2 single point on a slab, with a search for lower electronic states, 3 runs (84 to 88 atoms): 16 to 276 s each on 16 vCPUs (AMD EPYC).", "r²SCAN+rVV10 single point on a slab, with a search for lower electronic states, 2 runs (84 to 88 atoms): 92 to 102 s each on 16 vCPUs (AMD EPYC).", "optB88-vdW single point on a slab, with a search for lower electronic states, 2 runs (84 to 88 atoms): 29 to 43 s each on 16 vCPUs (AMD EPYC).", "RPBE single point on a slab, with a search for lower electronic states, 2 runs (84 to 88 atoms): 37 to 41 s each on 16 vCPUs (AMD EPYC).", "rev-vdW-DF2 force constants of an adsorbate by finite differences in the DFT code (88 atoms): 334 s on 16 vCPUs (AMD EPYC)."]}